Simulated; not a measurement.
{"formula": "LaCeGeI2", "space_group": "P3m1", "property": "relaxed structure and formation energy", "method": {"name": "r²SCAN+rVV10", "program": "dft", "known_error": "On layered crystals in our tests, it missed measured formation enthalpies by 0.08 eV per atom and volumes by 1.9% on average. Its competing phases and elements may have used any of our builds. Put on one zero, their energies agreed within 0.13 meV per atom in nine of ten, but about one magnetic run in fifty ended in another state."}, "notes": ["A learned potential took the relaxation's first steps, and DFT finished it. No distortion of lower symmetry was looked for, except any that an order of spins or orbitals brings, so the crystal may be unstable against one.", "The hull is built from a list of measured and predicted phases of these elements, in the same method. Most of those were relaxed by a learned potential and then loosely by DFT, which in a few left the potential's cell as it was.", "A label such as I1 counts that element's sites, in the structure's order.", "Our list of phases has no other structure of this formula, so none was compared.", "r²SCAN leaves the 4f electron of trivalent Ce at the Fermi level, which can make an insulator a metal. A partly filled 4f shell has several states in r²SCAN, and a calculation can end in one that is up to 0.1 eV per atom above the lowest.", "Beside the open 4f shell of trivalent Ce, Eu or Yb, the gap in r²SCAN+rVV10 usually opens at the 4f levels, and was 4 to 8 times too narrow in our tests on five oxides.", "r²SCAN+rVV10 can choose the wrong magnetic order, or give one to a crystal that really has none.", "The moment on Ce is the spin alone, without the orbital moment, which opposes the spin and is usually larger."], "caution": "Some of these results are doubtful; see the notes after them.", "structure": {"cell": {"a": 4.441, "c": 10.849}, "sites": [["La", "1a", 0, 0, 0], ["Ce", "1b", "1/3", "2/3", 0.3074], ["Ge", "1c", "2/3", "1/3", 0.1557], ["I", "1a", 0, 0, 0.4941], ["I", "1b", "1/3", "2/3", 0.8084]], "relaxed_in": "r²SCAN+rVV10", "before_relaxation": {"source": "a calculated one from the Open Quantum Materials Database", "space_group": "P3m1", "cell": {"a": 4.473, "c": 11.204}, "sites": [["La", "1a", 0, 0, 0], ["Ce", "1b", "1/3", "2/3", 0.2999], ["Ge", "1c", "2/3", "1/3", 0.1495], ["I", "1a", 0, 0, 0.4828], ["I", "1b", "1/3", "2/3", 0.8168]]}}, "values": {"formation_energy_eV_per_atom": -1.43, "energy_above_hull_meV_per_atom": 2, "cohesive_energy_eV_per_atom": 4.54, "band_gap_eV": 0.15, "gap_is_direct": true, "least_direct_gap_eV": 0.15, "density_g_per_cm3": 5.43, "volume_Å3_per_atom": 37.05, "magnetic_order": "antiferromagnetic", "kind_of_order_is_decided_in_this_method": false, "net_moment_μB_per_formula_unit": 0.0, "dimensions_of_bonding": 2, "is_polar": true, "nearest_neighbours_Å": {"Ce–Ge": 3.05, "La–Ge": 3.07, "Ce–I": 3.27, "La–I": 3.3}, "neighbours": {"La": "3 Ge at 3.07 Å and 3 I at 3.30 Å", "Ce": "3 Ge at 3.05 Å and 3 I at 3.27 Å", "Ge": "3 Ce at 3.05 Å and 3 La at 3.07 Å", "I1": "3 Ce at 3.27 Å", "I2": "3 La at 3.30 Å"}, "lowest_mixture_of_other_formulas": [{"formula": "Ce2GeI2", "space_group": "R-3m", "share_of_atoms": 0.5, "formation_energy_eV_per_atom": -1.373, "structure_is_by_analogy": true}, {"formula": "La2GeI2", "space_group": "R-3m", "share_of_atoms": 0.5, "formation_energy_eV_per_atom": -1.49, "structure_is_from": "the Materials Project"}], "energy_above_that_mixture_meV_per_atom": 2}, "notes_on_the_results": {"notes": ["Through its 3 I, La shares corners with 6 La (La–I–La 85°). Through its 3 I, Ce shares corners with 6 Ce (Ce–I–Ce 86°). That count leaves out Ge.", "The strongest bonds, judged by their lengths, form layers, and the shortest contact between those is I–I at 4.27 Å.", "The formation energy is relative to double hcp La, fcc Ce, diamond Ge and solid I₂.", "The magnetic order is undecided, since the states that were compared may fill their orbitals differently.", "Its gap is called direct or indirect in the zone of the magnetic cell, which is twice as large as the crystal's primitive cell and folds its bands. The calculation leaves out spin–orbit coupling, which may narrow or close its gap. In our tests on 207 iodides, it took 0.2 eV off the gap in the median, and up to 0.5.", "Its bands and formation energy have no values with spin–orbit coupling, since the further runs for that didn't find the crystal's gap again, even without the coupling. In r²SCAN+rVV10 their gaps are 0.11 eV with it and none without it, on their own k-mesh."]}, "run_times": {"relaxation_and_ground_state": ["The learned potential PET-MAD, first guess at the structure, which DFT may not use (5 atoms): 10 s on 4 vCPUs (AMD EPYC).", "r²SCAN+rVV10 single point, 4 runs (5 atoms, spin-polarised): from 1.7 min (243 k-points, light settings) to 3.0 min (288 k-points) on 4 vCPUs, summing to 9.4 min.", "r²SCAN+rVV10 single point, 4 runs (spin-polarised, light settings): from 44 s (10 atoms, 128 k-points) to 2.9 min (20 atoms, 64 k-points) on 16 vCPUs (AMD EPYC), summing to 6.9 min.", "r²SCAN+rVV10 relaxation, 4 runs (spin-polarised): from 2.2 min (5 atoms, 605 k-points, 5 steps) to 21 min (20 atoms, 144 k-points, 2 steps) on 16 vCPUs, summing to 35 min.", "r²SCAN+rVV10 relaxation (10 atoms, 288 k-points, spin-polarised, 2 steps): 6.5 min on 32 vCPUs (AMD EPYC).", "r²SCAN+rVV10 single point (5 atoms, 243 k-points, light settings): 6 s on 4 vCPUs (AMD EPYC).", "r²SCAN+rVV10 relaxation, with its SCF unconverged (10 atoms, 288 k-points, spin-polarised): 4.8 min on 16 vCPUs (AMD EPYC).", "r²SCAN+rVV10 single point with band energies, 5 runs (10 atoms, spin-polarised): from 4.6 min (36 k-points, bands at 12 k-points) to 17 min (288 k-points, bands at 115 k-points) on 16 vCPUs (AMD EPYC), summing to 38 min.", "r²SCAN+rVV10+SOC single point with band energies, 2 runs (10 atoms, 36 k-points): 11 min (bands at 12 k-points) and 28 min (with a search for the band edges over many further k-points) on 16 vCPUs (AMD EPYC).", "Together these used 37 vCPU-hours."]}}